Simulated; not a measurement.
{"formula": "Fe3RhIr12", "space_group": "P4/mmm", "property": "altermagnetism and spin splitting", "method": {"name": "r²SCAN", "program": "dft", "known_error": "Its classing of a given order agreed with a second analysis for all 137 antiferromagnets in our tests, so it is as sure as the calculated order and structure."}, "notes": ["The values leave out spin–orbit coupling.", "The remaining notes are on the crystal's structure and ground state.", "r²SCAN puts the magnetic metals Cr, Fe and Co too low in energy beside many of their compounds, so one that has been made can seem unstable, most of all where that element is among its competing phases.", "r²SCAN can give a metal moments that are too large, or that the real one lacks, and can choose the wrong order."], "structure": {"cell": {"a": 3.811, "c": 15.272}, "sites": [["Fe", "1a", 0, 0, 0], ["Fe", "2g", 0, 0, 0.248], ["Rh", "1b", 0, 0, 0.5], ["Ir", "1c", 0.5, 0.5, 0], ["Ir", "1d", 0.5, 0.5, 0.5], ["Ir", "2h", 0.5, 0.5, 0.2494], ["Ir", "4i", 0, 0.5, 0.1249], ["Ir", "4i", 0, 0.5, 0.3743]], "relaxed_in": "r²SCAN", "starting_structure": "a calculated one from the Alexandria database"}, "values": {"is_altermagnet": false, "largest_spin_moment_within_a_sphere_μB": 3.24}, "ground_state": {"method": "r²SCAN", "program": "dft", "energy_above_hull_meV_per_atom": 31, "magnetic_order": "antiferromagnetic"}, "notes_on_the_results": {"notes": ["In the calculated order, spins are opposed in all of the Fe1–Fe2 pairs at 3.79 Å and in half of the Fe1–Fe1 pairs at 3.81 Å. An element's sites are numbered as they come in the structure. The real crystal's pattern can be another.", "It isn't an altermagnet, since a translation takes one spin's atoms to the other's, which makes the two spins' bands the same at every k-point. None of the orders that were searched is one."]}}